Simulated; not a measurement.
{"material": "amorphous Ba₀.₇B₀.₃O₁.₁₅ on 4H-SiC", "family": "amorphous insulators on GaN and silicon carbide", "design": {"channel": "4H-SiC", "host": "Ba", "guest": "B", "share": 0.3, "nitrogen": 0}, "what": "one periodic stack of amorphous Ba₀.₇B₀.₃O₁.₁₅ and 4H-SiC(0001), with two interfaces", "formula": "Ba28B12C120H24O58Si120", "method": "Quenched from the melt with the learned potential PET-MAD, and partly relaxed in r²SCAN with the channel's inner planes held. The barriers use this stack's line-up, HSE06 edges for the channel, and dielectric-dependent PBE0 edges for the vibrating glass. The channel is two mirrored halves, whose backs are capped with hydrogen and face each other across a gap.", "check_against_measurements": {"summary": "Barriers for holes were compared with 18 photoemission values from three groups, mostly of simple oxides on GaN. A change of insulator within one group's values was 0.63 eV off, against 1.03 eV for predicting no change, but among the metal oxides alone it was hardly better than predicting no change. Barriers for electrons failed the same check (1.6 eV off, no better than no change), and oxynitrides, the interface's own dipole and the other properties are unchecked.", "properties": {"barrier for holes": {"bar": "missed, with an error in a change of 0.63 eV, where 0.5 was allowed and predicting no change gives 1.03", "least_change_taken_as_resolved": "0.65 eV"}}, "failed": {"barrier for electrons": "an error in a change of 1.63 eV, against a bar of 0.50 and 1.60 for predicting no change"}}, "known_limit": "Against 12 measured cases on GaN and SiC, ten of this method's conduction edges were within about 0.8 eV, as often high as low. MgO's was about 3 eV too low, and that of an oxide of Al and Ti 1.5 eV too high. So a change in the barrier for electrons between insulators was no better than predicting none.", "caveats": ["By our own rule, a cell is partly crystallised if its cations' strongest Bragg peak is over half a perfect crystal's. Glassy ones have 0.15 to 0.4 of it, and some lie between.", "The hybrid's gaps of these glasses can miss those of real films by about 2 eV either way. Silica's is 9.9 eV against a measured 8.9 (Afanas'ev and Stesmans, 2000), and MgO's barriers on GaN are 2.3 eV for holes and 0.1 for electrons, against a measured 1.2 and 2.8 (Supardan and colleagues, 2019)."], "quench_ps": 13.8, "partly_crystallised": false, "strongest_bragg_peak_of_the_cations": 0.218, "barriers_ev": {"electrons": 0.513, "holes": 1.422}, "r2scan_gap_at_one_k_point_ev": 1.855, "largest_force_left_ev_angstrom": 0.144, "structure_from_learned_potential": {"lattice_angstrom": [[9.228, 5.328, 0.0], [-9.228, 5.328, 0.0], [0.0, 0.0, 48.053]], "sites_fractional": [["Si", 0.9965, 0.4996, 0.569], ["Si", 0.1618, 0.8337, 0.572], ["Si", 0.9985, 0.0023, 0.57], ["Si", 0.1683, 0.3407, 0.5733], ["Si", 0.3341, 0.6731, 0.5739], ["Si", 0.3393, 0.1746, 0.5727], ["Si", 0.4999, 0.5125, 0.572], ["Si", 0.6751, 0.8411, 0.5692], ["Si", 0.5019, 0.0019, 0.5615], ["Si", 0.6748, 0.3388, 0.5692], ["Si", 0.8296, 0.6662, 0.5711], ["Si", 0.8377, 0.1632, 0.5705], ["C", 0.1663, 0.6688, 0.5587], ["C", 0.3335, 0.0027, 0.5581], ["C", 0.1704, 0.1712, 0.5591], ["C", 0.3319, 0.5061, 0.5583], ["C", 0.502, 0.8342, 0.5574], ["C", 0.5051, 0.3404, 0.5591], ["C", 0.6673, 0.6714, 0.557], ["C", 0.8368, 0.0033, 0.555], ["C", 0.671, 0.1691, 0.5572], ["C", 0.8341, 0.5033, 0.5559], ["C", 0.9987, 0.8347, 0.5577], ["C", 0.9995, 0.3335, 0.5577], ["Si", 0.1665, 0.6665, 0.5187], ["Si", 0.332, 0.0004, 0.5176], ["Si", 0.1676, 0.1682, 0.519], ["Si", 0.3324, 0.501, 0.519], ["Si", 0.4998, 0.8317, 0.5174], ["Si", 0.5006, 0.3354, 0.5188], ["Si", 0.6669, 0.6673, 0.5181], ["Si", 0.8345, 0.0005, 0.517], ["Si", 0.6685, 0.1678, 0.517], ["Si", 0.8333, 0.5011, 0.5174], ["Si", 0.9992, 0.833, 0.5184], ["Si", 0.0006, 0.333, 0.5183], ["C", 0.1667, 0.5, 0.5049], ["C", 0.3333, 0.8333, 0.5049], ["C", 0.1667, 1.0, 0.5049], ["C", 0.3333, 0.3333, 0.5049], ["C", 0.5, 0.6667, 0.5049], ["C", 0.5, 0.1667, 0.5049], ["C", 0.6667, 0.5, 0.5049], ["C", 0.8333, 0.8333, 0.5049], ["C", 0.6667, 1.0, 0.5049], ["C", 0.8333, 0.3333, 0.5049], ["C", 0.0, 0.6667, 0.5049], ["C", 0.0, 0.1667, 0.5049], ["Si", 0.1667, 0.5, 0.4655], ["Si", 0.3333, 0.8333, 0.4655], ["Si", 0.1667, 1.0, 0.4655], ["Si", 0.3333, 0.3333, 0.4655], ["Si", 0.5, 0.6667, 0.4655], ["Si", 0.5, 0.1667, 0.4655], ["Si", 0.6667, 0.5, 0.4655], ["Si", 0.8333, 0.8333, 0.4655], ["Si", 0.6667, 1.0, 0.4655], ["Si", 0.8333, 0.3333, 0.4655], ["Si", 0.0, 0.6667, 0.4655], ["Si", 0.0, 0.1667, 0.4655], ["C", 0.1667, 0.6667, 0.4524], ["C", 0.3333, 0.0, 0.4524], ["C", 0.1667, 0.1667, 0.4524], ["C", 0.3333, 0.5, 0.4524], ["C", 0.5, 0.8333, 0.4524], ["C", 0.5, 0.3333, 0.4524], ["C", 0.6667, 0.6667, 0.4524], ["C", 0.8333, 0.0, 0.4524], ["C", 0.6667, 0.1667, 0.4524], ["C", 0.8333, 0.5, 0.4524], ["C", 0.0, 0.8333, 0.4524], ["C", 0.0, 0.3333, 0.4524], ["Si", 0.1667, 0.6667, 0.4131], ["Si", 0.3333, 0.0, 0.4131], ["Si", 0.1667, 0.1667, 0.4131], ["Si", 0.3333, 0.5, 0.4131], ["Si", 0.5, 0.8333, 0.4131], ["Si", 0.5, 0.3333, 0.4131], ["Si", 0.6667, 0.6667, 0.4131], ["Si", 0.8333, 0.0, 0.4131], ["Si", 0.6667, 0.1667, 0.4131], ["Si", 0.8333, 0.5, 0.4131], ["Si", 0.0, 0.8333, 0.4131], ["Si", 0.0, 0.3333, 0.4131], ["C", 1.0, 0.5, 0.4001], ["C", 0.1667, 0.8333, 0.4001], ["C", 0.0, 0.0, 0.4001], ["C", 0.1667, 0.3333, 0.4001], ["C", 0.3333, 0.6667, 0.4001], ["C", 0.3333, 0.1667, 0.4001], ["C", 0.5, 0.5, 0.4001], ["C", 0.6667, 0.8333, 0.4001], ["C", 0.5, 1.0, 0.4001], ["C", 0.6667, 0.3333, 0.4001], ["C", 0.8333, 0.6667, 0.4001], ["C", 0.8333, 0.1667, 0.4001], ["Si", 1.0, 0.5, 0.3607], ["Si", 0.1667, 0.8333, 0.3607], ["Si", 0.0, 0.0, 0.3607], ["Si", 0.1667, 0.3333, 0.3607], ["Si", 0.3333, 0.6667, 0.3607], ["Si", 0.3333, 0.1667, 0.3607], ["Si", 0.5, 0.5, 0.3607], ["Si", 0.6667, 0.8333, 0.3607], ["Si", 0.5, 1.0, 0.3607], ["Si", 0.6667, 0.3333, 0.3607], ["Si", 0.8333, 0.6667, 0.3607], ["Si", 0.8333, 0.1667, 0.3607], ["C", 0.1667, 0.6667, 0.3476], ["C", 0.3333, 0.0, 0.3476], ["C", 0.1667, 0.1667, 0.3476], ["C", 0.3333, 0.5, 0.3476], ["C", 0.5, 0.8333, 0.3476], ["C", 0.5, 0.3333, 0.3476], ["C", 0.6667, 0.6667, 0.3476], ["C", 0.8333, 0.0, 0.3476], ["C", 0.6667, 0.1667, 0.3476], ["C", 0.8333, 0.5, 0.3476], ["C", 0.0, 0.8333, 0.3476], ["C", 0.0, 0.3333, 0.3476], ["H", 0.1667, 0.6667, 0.3253], ["H", 0.3333, 0.0, 0.3253], ["H", 0.1667, 0.1667, 0.3253], ["H", 0.3333, 0.5, 0.3253], ["H", 0.5, 0.8333, 0.3253], ["H", 0.5, 0.3333, 0.3253], ["H", 0.6667, 0.6667, 0.3253], ["H", 0.8333, 0.0, 0.3253], ["H", 0.6667, 0.1667, 0.3253], ["H", 0.8333, 0.5, 0.3253], ["H", 0.0, 0.8333, 0.3253], ["H", 0.0, 0.3333, 0.3253], ["Si", 0.9964, 0.4988, 0.9997], ["Si", 0.1679, 0.8364, 0.0002], ["Si", 0.0012, 0.0047, 0.0081], ["Si", 0.1588, 0.3304, 0.999], ["Si", 0.3324, 0.6657, 0.9963], ["Si", 0.3299, 0.1681, 0.9988], ["Si", 0.5059, 0.5011, 0.9982], ["Si", 0.6671, 0.8367, 0.9965], ["Si", 0.5, 0.0059, 0.9987], ["Si", 0.671, 0.3375, 0.0018], ["Si", 0.8397, 0.6722, 0.0018], ["Si", 0.8316, 0.1773, 0.0006], ["C", 0.1661, 0.667, 0.0114], ["C", 0.3318, 0.0019, 0.0126], ["C", 0.1668, 0.1703, 0.0141], ["C", 0.3333, 0.4987, 0.0108], ["C", 0.4999, 0.8346, 0.0109], ["C", 0.5005, 0.3335, 0.0126], ["C", 0.6704, 0.6722, 0.0119], ["C", 0.8324, 0.0052, 0.0114], ["C", 0.665, 0.1684, 0.0144], ["C", 0.8358, 0.5053, 0.0144], ["C", 0.0033, 0.8383, 0.0146], ["C", 0.9993, 0.3366, 0.014], ["Si", 0.1673, 0.6665, 0.0516], ["Si", 0.3337, 0.0004, 0.052], ["Si", 0.1678, 0.1682, 0.0534], ["Si", 0.3334, 0.5003, 0.0511], ["Si", 0.4995, 0.8327, 0.051], ["Si", 0.5, 0.3333, 0.052], ["Si", 0.6662, 0.6672, 0.0517], ["Si", 0.8319, 0.0008, 0.0526], ["Si", 0.666, 0.1668, 0.0528], ["Si", 0.8337, 0.5006, 0.053], ["Si", 0.001, 0.8337, 0.0538], ["Si", 0.0001, 0.3346, 0.0526], ["C", 0.1667, 0.5, 0.0654], ["C", 0.3333, 0.8333, 0.0654], ["C", 0.1667, 1.0, 0.0654], ["C", 0.3333, 0.3333, 0.0654], ["C", 0.5, 0.6667, 0.0654], ["C", 0.5, 0.1667, 0.0654], ["C", 0.6667, 0.5, 0.0654], ["C", 0.8333, 0.8333, 0.0654], ["C", 0.6667, 1.0, 0.0654], ["C", 0.8333, 0.3333, 0.0654], ["C", 0.0, 0.6667, 0.0654], ["C", 0.0, 0.1667, 0.0654], ["Si", 0.1667, 0.5, 0.1048], ["Si", 0.3333, 0.8333, 0.1048], ["Si", 0.1667, 1.0, 0.1048], ["Si", 0.3333, 0.3333, 0.1048], ["Si", 0.5, 0.6667, 0.1048], ["Si", 0.5, 0.1667, 0.1048], ["Si", 0.6667, 0.5, 0.1048], ["Si", 0.8333, 0.8333, 0.1048], ["Si", 0.6667, 1.0, 0.1048], ["Si", 0.8333, 0.3333, 0.1048], ["Si", 0.0, 0.6667, 0.1048], ["Si", 0.0, 0.1667, 0.1048], ["C", 0.1667, 0.6667, 0.1179], ["C", 0.3333, 0.0, 0.1179], ["C", 0.1667, 0.1667, 0.1179], ["C", 0.3333, 0.5, 0.1179], ["C", 0.5, 0.8333, 0.1179], ["C", 0.5, 0.3333, 0.1179], ["C", 0.6667, 0.6667, 0.1179], ["C", 0.8333, 0.0, 0.1179], ["C", 0.6667, 0.1667, 0.1179], ["C", 0.8333, 0.5, 0.1179], ["C", 0.0, 0.8333, 0.1179], ["C", 0.0, 0.3333, 0.1179], ["Si", 0.1667, 0.6667, 0.1572], ["Si", 0.3333, 0.0, 0.1572], ["Si", 0.1667, 0.1667, 0.1572], ["Si", 0.3333, 0.5, 0.1572], ["Si", 0.5, 0.8333, 0.1572], ["Si", 0.5, 0.3333, 0.1572], ["Si", 0.6667, 0.6667, 0.1572], ["Si", 0.8333, 0.0, 0.1572], ["Si", 0.6667, 0.1667, 0.1572], ["Si", 0.8333, 0.5, 0.1572], ["Si", 0.0, 0.8333, 0.1572], ["Si", 0.0, 0.3333, 0.1572], ["C", 1.0, 0.5, 0.1702], ["C", 0.1667, 0.8333, 0.1702], ["C", 0.0, 0.0, 0.1702], ["C", 0.1667, 0.3333, 0.1702], ["C", 0.3333, 0.6667, 0.1702], ["C", 0.3333, 0.1667, 0.1702], ["C", 0.5, 0.5, 0.1702], ["C", 0.6667, 0.8333, 0.1702], ["C", 0.5, 1.0, 0.1702], ["C", 0.6667, 0.3333, 0.1702], ["C", 0.8333, 0.6667, 0.1702], ["C", 0.8333, 0.1667, 0.1702], ["Si", 1.0, 0.5, 0.2096], ["Si", 0.1667, 0.8333, 0.2096], ["Si", 0.0, 0.0, 0.2096], ["Si", 0.1667, 0.3333, 0.2096], ["Si", 0.3333, 0.6667, 0.2096], ["Si", 0.3333, 0.1667, 0.2096], ["Si", 0.5, 0.5, 0.2096], ["Si", 0.6667, 0.8333, 0.2096], ["Si", 0.5, 1.0, 0.2096], ["Si", 0.6667, 0.3333, 0.2096], ["Si", 0.8333, 0.6667, 0.2096], ["Si", 0.8333, 0.1667, 0.2096], ["C", 0.1667, 0.6667, 0.2227], ["C", 0.3333, 0.0, 0.2227], ["C", 0.1667, 0.1667, 0.2227], ["C", 0.3333, 0.5, 0.2227], ["C", 0.5, 0.8333, 0.2227], ["C", 0.5, 0.3333, 0.2227], ["C", 0.6667, 0.6667, 0.2227], ["C", 0.8333, 0.0, 0.2227], ["C", 0.6667, 0.1667, 0.2227], ["C", 0.8333, 0.5, 0.2227], ["C", 0.0, 0.8333, 0.2227], ["C", 0.0, 0.3333, 0.2227], ["H", 0.1667, 0.6667, 0.245], ["H", 0.3333, 0.0, 0.245], ["H", 0.1667, 0.1667, 0.245], ["H", 0.3333, 0.5, 0.245], ["H", 0.5, 0.8333, 0.245], ["H", 0.5, 0.3333, 0.245], ["H", 0.6667, 0.6667, 0.245], ["H", 0.8333, 0.0, 0.245], ["H", 0.6667, 0.1667, 0.245], ["H", 0.8333, 0.5, 0.245], ["H", 0.0, 0.8333, 0.245], ["H", 0.0, 0.3333, 0.245], ["Ba", 0.238, 0.94, 0.8624], ["O", 0.877, 0.5596, 0.7908], ["O", 0.598, 0.0557, 0.7876], ["O", 0.5063, 0.6659, 0.8942], ["Ba", 0.5829, 0.4263, 0.6373], ["O", 0.4649, 0.5373, 0.8513], ["Ba", 0.5005, 0.2271, 0.9335], ["O", 0.726, 0.6531, 0.676], ["O", 0.9657, 0.4722, 0.9658], ["Ba", 0.7016, 0.3923, 0.7013], ["O", 0.8159, 0.3325, 0.9261], ["Ba", 0.5671, 0.7469, 0.6476], ["O", 0.7083, 0.3333, 0.6033], ["O", 0.5648, 0.41, 0.826], ["O", 0.9987, 0.7947, 0.9252], ["O", 0.1022, 0.6648, 0.8596], ["Ba", 0.1463, 0.7342, 0.7931], ["B", 0.3463, 0.8095, 0.6774], ["O", 0.4792, 0.0502, 0.83], ["B", 0.723, 0.6904, 0.7031], ["O", 0.4569, 0.0446, 0.8954], ["O", 0.2716, 0.8346, 0.7461], ["O", 0.7938, 0.9563, 0.7457], ["O", 0.8324, 0.9869, 0.6437], ["B", 0.6767, 0.8302, 0.7386], ["Ba", 0.1592, 0.4332, 0.8479], ["O", 0.2213, 0.8052, 0.6674], ["O", 0.3008, 0.3791, 0.7687], ["Ba", 0.9422, 0.0112, 0.7935], ["Ba", 0.3205, 0.4445, 0.9323], ["Ba", 0.9703, 0.8008, 0.6423], ["O", 0.5624, 0.4737, 0.8904], ["O", 0.5289, 0.5037, 0.965], ["O", 0.8237, 0.205, 0.9672], ["O", 0.532, 0.2704, 0.7439], ["O", 0.4981, 0.5358, 0.6048], ["Ba", 0.4843, 0.8661, 0.9273], ["B", 0.4478, 0.4036, 0.8392], ["O", 0.8333, 0.1345, 0.6041], ["Ba", 0.5232, 0.7833, 0.8098], ["O", 0.3468, 0.7055, 0.607], ["B", 0.8331, 0.0028, 0.615], ["Ba", 0.5278, 0.0249, 0.7357], ["O", 0.1643, 0.3498, 0.6067], ["O", 0.8819, 0.6981, 0.9681], ["Ba", 0.7126, 0.6754, 0.929], ["Ba", 0.3629, 0.1709, 0.7949], ["O", 0.1256, 0.9448, 0.8109], ["Ba", 0.634, 0.5417, 0.7716], ["B", 0.2181, 0.413, 0.786], ["O", 0.1642, 0.8477, 0.6053], ["Ba", 0.2824, 0.2356, 0.7174], ["O", 0.6981, 0.8727, 0.6026], ["B", 0.8258, 0.3412, 0.9555], ["B", 0.5136, 0.5609, 0.8793], ["Ba", 0.9452, 0.1634, 0.9269], ["Ba", 0.6321, 0.2539, 0.8673], ["B", 0.8402, 0.4169, 0.6181], ["O", 0.087, 0.3478, 0.7018], ["Ba", 0.1349, 0.524, 0.6468], ["O", 0.3086, 0.1714, 0.9661], ["O", 0.4997, 0.024, 0.9656], ["O", 0.7031, 0.3493, 0.9682], ["O", 0.8461, 0.2707, 0.7199], ["O", 0.3242, 0.6582, 0.9624], ["O", 0.8412, 0.431, 0.6457], ["O", 0.6822, 0.8498, 0.9628], ["Ba", 0.8359, 0.6437, 0.8359], ["O", 0.4125, 0.2988, 0.6749], ["O", 0.3159, 0.2853, 0.8407], ["Ba", 0.2934, 0.6008, 0.7324], ["O", 0.0152, 0.5219, 0.7142], ["O", 0.3553, 0.1758, 0.6063], ["O", 0.8165, 0.6471, 0.6042], ["O", 0.7719, 0.642, 0.7244], ["Ba", 0.4107, 0.9845, 0.6286], ["Ba", 0.0533, 0.5707, 0.9125], ["O", 0.743, 0.7786, 0.8109], ["O", 0.4763, 0.9381, 0.6789], ["O", 0.1271, 0.3005, 0.9662], ["O", 0.0828, 0.0184, 0.6906], ["O", 0.5587, 0.7476, 0.7545], ["O", 0.6685, 0.7836, 0.7094], ["O", 0.9697, 0.484, 0.6032], ["O", 0.2705, 0.5574, 0.7943], ["B", 0.0118, 0.7804, 0.9525], ["O", 0.1068, 0.3713, 0.8989], ["Ba", 0.8749, 0.0659, 0.6944], ["Ba", 0.179, 0.1847, 0.6429], ["Ba", 0.0688, 0.793, 0.7144], ["O", 0.0808, 0.3101, 0.795], ["O", 0.7402, 0.1934, 0.8263], ["Ba", 0.8481, 0.3211, 0.777], ["B", 0.9841, 0.3807, 0.7118], ["B", 0.6067, 0.1, 0.8148], ["O", 0.969, 0.9994, 0.6037], ["O", 0.1427, 0.8311, 0.966], ["O", 0.3444, 0.6801, 0.6813]]}, "structure_after_r2scan": {"lattice_angstrom": [[9.228, 5.328, 0.0], [-9.228, 5.328, 0.0], [0.0, 0.0, 48.053]], "sites_fractional": [["Si", 0.9965, 0.4984, 0.569], ["Si", 0.1609, 0.8316, 0.572], ["Si", 0.997, 0.9988, 0.5698], ["Si", 0.168, 0.3359, 0.5731], ["Si", 0.3327, 0.6698, 0.5738], ["Si", 0.338, 0.1709, 0.5727], ["Si", 0.499, 0.5091, 0.5721], ["Si", 0.674, 0.8393, 0.569], ["Si", 0.5005, 0.9995, 0.5617], ["Si", 0.6743, 0.3366, 0.569], ["Si", 0.8275, 0.6631, 0.5711], ["Si", 0.8373, 0.1612, 0.5707], ["C", 0.1658, 0.6672, 0.5587], ["C", 0.3324, 0.0003, 0.5581], ["C", 0.1692, 0.1677, 0.559], ["C", 0.3312, 0.5029, 0.5584], ["C", 0.5007, 0.8322, 0.5574], ["C", 0.5043, 0.3379, 0.5592], ["C", 0.6659, 0.6693, 0.557], ["C", 0.836, 0.0016, 0.5549], ["C", 0.6698, 0.1664, 0.5573], ["C", 0.834, 0.5013, 0.5558], ["C", 0.9974, 0.8319, 0.5578], ["C", 0.9995, 0.3322, 0.5579], ["Si", 0.1662, 0.666, 0.5188], ["Si", 0.3319, 0.9999, 0.5176], ["Si", 0.1675, 0.1675, 0.519], ["Si", 0.3321, 0.5004, 0.519], ["Si", 0.4996, 0.8315, 0.5173], ["Si", 0.5005, 0.3351, 0.5189], ["Si", 0.6668, 0.6671, 0.5182], ["Si", 0.8346, 0.0003, 0.5171], ["Si", 0.6682, 0.1672, 0.517], ["Si", 0.8333, 0.501, 0.5174], ["Si", 0.9989, 0.8323, 0.5185], ["Si", 0.0006, 0.3326, 0.5185], ["C", 0.1667, 0.5, 0.5049], ["C", 0.3333, 0.8333, 0.5049], ["C", 0.1667, 1.0, 0.5049], ["C", 0.3333, 0.3333, 0.5049], ["C", 0.5, 0.6667, 0.5049], ["C", 0.5, 0.1667, 0.5049], ["C", 0.6667, 0.5, 0.5049], ["C", 0.8333, 0.8333, 0.5049], ["C", 0.6667, 1.0, 0.5049], ["C", 0.8333, 0.3333, 0.5049], ["C", 0.0, 0.6667, 0.5049], ["C", 0.0, 0.1667, 0.5049], ["Si", 0.1667, 0.5, 0.4655], ["Si", 0.3333, 0.8333, 0.4655], ["Si", 0.1667, 1.0, 0.4655], ["Si", 0.3333, 0.3333, 0.4655], ["Si", 0.5, 0.6667, 0.4655], ["Si", 0.5, 0.1667, 0.4655], ["Si", 0.6667, 0.5, 0.4655], ["Si", 0.8333, 0.8333, 0.4655], ["Si", 0.6667, 1.0, 0.4655], ["Si", 0.8333, 0.3333, 0.4655], ["Si", 0.0, 0.6667, 0.4655], ["Si", 0.0, 0.1667, 0.4655], ["C", 0.1667, 0.6667, 0.4524], ["C", 0.3333, 0.0, 0.4524], ["C", 0.1667, 0.1667, 0.4524], ["C", 0.3333, 0.5, 0.4524], ["C", 0.5, 0.8333, 0.4524], ["C", 0.5, 0.3333, 0.4524], ["C", 0.6667, 0.6667, 0.4524], ["C", 0.8333, 0.0, 0.4524], ["C", 0.6667, 0.1667, 0.4524], ["C", 0.8333, 0.5, 0.4524], ["C", 0.0, 0.8333, 0.4524], ["C", 0.0, 0.3333, 0.4524], ["Si", 0.1667, 0.6667, 0.4131], ["Si", 0.3333, 0.0, 0.4131], ["Si", 0.1667, 0.1667, 0.4131], ["Si", 0.3333, 0.5, 0.4131], ["Si", 0.5, 0.8333, 0.4131], ["Si", 0.5, 0.3333, 0.4131], ["Si", 0.6667, 0.6667, 0.4131], ["Si", 0.8333, 0.0, 0.4131], ["Si", 0.6667, 0.1667, 0.4131], ["Si", 0.8333, 0.5, 0.4131], ["Si", 0.0, 0.8333, 0.4131], ["Si", 0.0, 0.3333, 0.4131], ["C", 1.0, 0.5, 0.4001], ["C", 0.1667, 0.8333, 0.4001], ["C", 0.0, 0.0, 0.4001], ["C", 0.1667, 0.3333, 0.4001], ["C", 0.3333, 0.6667, 0.4001], ["C", 0.3333, 0.1667, 0.4001], ["C", 0.5, 0.5, 0.4001], ["C", 0.6667, 0.8333, 0.4001], ["C", 0.5, 1.0, 0.4001], ["C", 0.6667, 0.3333, 0.4001], ["C", 0.8333, 0.6667, 0.4001], ["C", 0.8333, 0.1667, 0.4001], ["Si", 1.0, 0.5, 0.3607], ["Si", 0.1667, 0.8333, 0.3607], ["Si", 0.0, 0.0, 0.3607], ["Si", 0.1667, 0.3333, 0.3607], ["Si", 0.3333, 0.6667, 0.3607], ["Si", 0.3333, 0.1667, 0.3607], ["Si", 0.5, 0.5, 0.3607], ["Si", 0.6667, 0.8333, 0.3607], ["Si", 0.5, 1.0, 0.3607], ["Si", 0.6667, 0.3333, 0.3607], ["Si", 0.8333, 0.6667, 0.3607], ["Si", 0.8333, 0.1667, 0.3607], ["C", 0.1667, 0.6667, 0.3476], ["C", 0.3333, 0.0, 0.3476], ["C", 0.1667, 0.1667, 0.3476], ["C", 0.3333, 0.5, 0.3476], ["C", 0.5, 0.8333, 0.3476], ["C", 0.5, 0.3333, 0.3476], ["C", 0.6667, 0.6667, 0.3476], ["C", 0.8333, 0.0, 0.3476], ["C", 0.6667, 0.1667, 0.3476], ["C", 0.8333, 0.5, 0.3476], ["C", 0.0, 0.8333, 0.3476], ["C", 0.0, 0.3333, 0.3476], ["H", 0.1667, 0.6667, 0.3253], ["H", 0.3333, 0.0, 0.3253], ["H", 0.1667, 0.1667, 0.3253], ["H", 0.3333, 0.5, 0.3253], ["H", 0.5, 0.8333, 0.3253], ["H", 0.5, 0.3333, 0.3253], ["H", 0.6667, 0.6667, 0.3253], ["H", 0.8333, 0.0, 0.3253], ["H", 0.6667, 0.1667, 0.3253], ["H", 0.8333, 0.5, 0.3253], ["H", 0.0, 0.8333, 0.3253], ["H", 0.0, 0.3333, 0.3253], ["Si", 0.994, 0.4953, 0.9996], ["Si", 0.1665, 0.8334, 0.0], ["Si", 0.0006, 0.0022, 0.0081], ["Si", 0.1556, 0.3259, 0.9993], ["Si", 0.3282, 0.6588, 0.9964], ["Si", 0.3305, 0.1668, 0.9985], ["Si", 0.5036, 0.4993, 0.9985], ["Si", 0.6682, 0.8328, 0.9963], ["Si", 0.4984, 0.9989, 0.9985], ["Si", 0.668, 0.3341, 0.0013], ["Si", 0.838, 0.6689, 0.0017], ["Si", 0.8295, 0.1742, 0.0012], ["C", 0.1641, 0.6643, 0.0114], ["C", 0.3315, 0.9995, 0.0121], ["C", 0.1668, 0.1673, 0.0141], ["C", 0.3308, 0.4948, 0.0111], ["C", 0.4987, 0.8294, 0.0106], ["C", 0.4994, 0.332, 0.0125], ["C", 0.6695, 0.6691, 0.012], ["C", 0.8317, 0.0028, 0.0115], ["C", 0.6619, 0.1648, 0.0142], ["C", 0.8334, 0.5016, 0.0141], ["C", 0.0019, 0.8356, 0.0145], ["C", 0.9978, 0.3343, 0.0142], ["Si", 0.1668, 0.6659, 0.0515], ["Si", 0.3336, 0.9999, 0.0517], ["Si", 0.1678, 0.1675, 0.0533], ["Si", 0.3328, 0.4992, 0.0511], ["Si", 0.4993, 0.8315, 0.0508], ["Si", 0.4999, 0.3327, 0.0519], ["Si", 0.6661, 0.6666, 0.0517], ["Si", 0.832, 0.0004, 0.0527], ["Si", 0.6652, 0.1663, 0.0526], ["Si", 0.833, 0.4998, 0.0528], ["Si", 0.0008, 0.8334, 0.0537], ["Si", 0.9999, 0.3344, 0.0527], ["C", 0.1667, 0.5, 0.0654], ["C", 0.3333, 0.8333, 0.0654], ["C", 0.1667, 1.0, 0.0654], ["C", 0.3333, 0.3333, 0.0654], ["C", 0.5, 0.6667, 0.0654], ["C", 0.5, 0.1667, 0.0654], ["C", 0.6667, 0.5, 0.0654], ["C", 0.8333, 0.8333, 0.0654], ["C", 0.6667, 1.0, 0.0654], ["C", 0.8333, 0.3333, 0.0654], ["C", 0.0, 0.6667, 0.0654], ["C", 0.0, 0.1667, 0.0654], ["Si", 0.1667, 0.5, 0.1048], ["Si", 0.3333, 0.8333, 0.1048], ["Si", 0.1667, 1.0, 0.1048], ["Si", 0.3333, 0.3333, 0.1048], ["Si", 0.5, 0.6667, 0.1048], ["Si", 0.5, 0.1667, 0.1048], ["Si", 0.6667, 0.5, 0.1048], ["Si", 0.8333, 0.8333, 0.1048], ["Si", 0.6667, 1.0, 0.1048], ["Si", 0.8333, 0.3333, 0.1048], ["Si", 0.0, 0.6667, 0.1048], ["Si", 0.0, 0.1667, 0.1048], ["C", 0.1667, 0.6667, 0.1179], ["C", 0.3333, 0.0, 0.1179], ["C", 0.1667, 0.1667, 0.1179], ["C", 0.3333, 0.5, 0.1179], ["C", 0.5, 0.8333, 0.1179], ["C", 0.5, 0.3333, 0.1179], ["C", 0.6667, 0.6667, 0.1179], ["C", 0.8333, 0.0, 0.1179], ["C", 0.6667, 0.1667, 0.1179], ["C", 0.8333, 0.5, 0.1179], ["C", 0.0, 0.8333, 0.1179], ["C", 0.0, 0.3333, 0.1179], ["Si", 0.1667, 0.6667, 0.1572], ["Si", 0.3333, 0.0, 0.1572], ["Si", 0.1667, 0.1667, 0.1572], ["Si", 0.3333, 0.5, 0.1572], ["Si", 0.5, 0.8333, 0.1572], ["Si", 0.5, 0.3333, 0.1572], ["Si", 0.6667, 0.6667, 0.1572], ["Si", 0.8333, 0.0, 0.1572], ["Si", 0.6667, 0.1667, 0.1572], ["Si", 0.8333, 0.5, 0.1572], ["Si", 0.0, 0.8333, 0.1572], ["Si", 0.0, 0.3333, 0.1572], ["C", 1.0, 0.5, 0.1702], ["C", 0.1667, 0.8333, 0.1702], ["C", 0.0, 0.0, 0.1702], ["C", 0.1667, 0.3333, 0.1702], ["C", 0.3333, 0.6667, 0.1702], ["C", 0.3333, 0.1667, 0.1702], ["C", 0.5, 0.5, 0.1702], ["C", 0.6667, 0.8333, 0.1702], ["C", 0.5, 1.0, 0.1702], ["C", 0.6667, 0.3333, 0.1702], ["C", 0.8333, 0.6667, 0.1702], ["C", 0.8333, 0.1667, 0.1702], ["Si", 1.0, 0.5, 0.2096], ["Si", 0.1667, 0.8333, 0.2096], ["Si", 0.0, 0.0, 0.2096], ["Si", 0.1667, 0.3333, 0.2096], ["Si", 0.3333, 0.6667, 0.2096], ["Si", 0.3333, 0.1667, 0.2096], ["Si", 0.5, 0.5, 0.2096], ["Si", 0.6667, 0.8333, 0.2096], ["Si", 0.5, 1.0, 0.2096], ["Si", 0.6667, 0.3333, 0.2096], ["Si", 0.8333, 0.6667, 0.2096], ["Si", 0.8333, 0.1667, 0.2096], ["C", 0.1667, 0.6667, 0.2227], ["C", 0.3333, 0.0, 0.2227], ["C", 0.1667, 0.1667, 0.2227], ["C", 0.3333, 0.5, 0.2227], ["C", 0.5, 0.8333, 0.2227], ["C", 0.5, 0.3333, 0.2227], ["C", 0.6667, 0.6667, 0.2227], ["C", 0.8333, 0.0, 0.2227], ["C", 0.6667, 0.1667, 0.2227], ["C", 0.8333, 0.5, 0.2227], ["C", 0.0, 0.8333, 0.2227], ["C", 0.0, 0.3333, 0.2227], ["H", 0.1667, 0.6667, 0.245], ["H", 0.3333, 0.0, 0.245], ["H", 0.1667, 0.1667, 0.245], ["H", 0.3333, 0.5, 0.245], ["H", 0.5, 0.8333, 0.245], ["H", 0.5, 0.3333, 0.245], ["H", 0.6667, 0.6667, 0.245], ["H", 0.8333, 0.0, 0.245], ["H", 0.6667, 0.1667, 0.245], ["H", 0.8333, 0.5, 0.245], ["H", 0.0, 0.8333, 0.245], ["H", 0.0, 0.3333, 0.245], ["Ba", 0.2358, 0.885, 0.8611], ["O", 0.864, 0.4869, 0.7907], ["O", 0.5922, 0.9901, 0.7877], ["O", 0.4943, 0.6103, 0.8929], ["Ba", 0.5681, 0.4009, 0.6368], ["O", 0.4441, 0.4639, 0.8517], ["Ba", 0.4967, 0.1886, 0.9321], ["O", 0.7137, 0.6171, 0.6749], ["O", 0.9605, 0.4662, 0.9658], ["Ba", 0.6917, 0.325, 0.6992], ["O", 0.8135, 0.3195, 0.9261], ["Ba", 0.5675, 0.729, 0.6451], ["O", 0.7102, 0.3303, 0.603], ["O", 0.5535, 0.3442, 0.8267], ["O", 0.9955, 0.7519, 0.9243], ["O", 0.0939, 0.6026, 0.8573], ["Ba", 0.1356, 0.662, 0.7931], ["B", 0.3402, 0.7627, 0.677], ["O", 0.4762, 0.9835, 0.8303], ["B", 0.7061, 0.6327, 0.7028], ["O", 0.453, 0.9965, 0.8954], ["O", 0.2622, 0.7624, 0.7454], ["O", 0.7929, 0.8843, 0.7484], ["O", 0.8328, 0.9835, 0.6439], ["B", 0.6699, 0.7625, 0.7417], ["Ba", 0.1445, 0.3704, 0.848], ["O", 0.2138, 0.7572, 0.6675], ["O", 0.2912, 0.3067, 0.7679], ["Ba", 0.935, 0.9464, 0.796], ["Ba", 0.3119, 0.3945, 0.9327], ["Ba", 0.9677, 0.7594, 0.6433], ["O", 0.5585, 0.4236, 0.891], ["O", 0.5243, 0.5039, 0.9651], ["O", 0.8192, 0.2001, 0.9678], ["O", 0.5236, 0.2005, 0.7428], ["O", 0.4959, 0.5277, 0.6052], ["Ba", 0.4839, 0.8273, 0.9292], ["B", 0.4347, 0.3318, 0.8404], ["O", 0.8353, 0.133, 0.6043], ["Ba", 0.5126, 0.7112, 0.8119], ["O", 0.3448, 0.6979, 0.6071], ["B", 0.8328, 0.9989, 0.615], ["Ba", 0.5191, 0.9554, 0.7356], ["O", 0.1644, 0.3371, 0.6066], ["O", 0.88, 0.693, 0.9681], ["Ba", 0.7077, 0.636, 0.9281], ["Ba", 0.3597, 0.1037, 0.7947], ["O", 0.1253, 0.8803, 0.8098], ["Ba", 0.6261, 0.4706, 0.7717], ["B", 0.2107, 0.3432, 0.7853], ["O", 0.1626, 0.8452, 0.6054], ["Ba", 0.2776, 0.1622, 0.7164], ["O", 0.6961, 0.8718, 0.6024], ["B", 0.8216, 0.3334, 0.9556], ["B", 0.5021, 0.5025, 0.879], ["Ba", 0.9248, 0.1281, 0.9304], ["Ba", 0.6293, 0.1962, 0.8665], ["B", 0.8404, 0.4157, 0.6178], ["O", 0.0798, 0.2812, 0.6996], ["Ba", 0.1311, 0.4886, 0.6455], ["O", 0.3153, 0.1739, 0.9655], ["O", 0.4977, 0.0043, 0.9651], ["O", 0.6962, 0.3424, 0.9673], ["O", 0.8392, 0.2043, 0.7185], ["O", 0.3134, 0.6402, 0.9627], ["O", 0.8408, 0.427, 0.6455], ["O", 0.6908, 0.8438, 0.9627], ["Ba", 0.8286, 0.5726, 0.8372], ["O", 0.4114, 0.2374, 0.6739], ["O", 0.3078, 0.2077, 0.8428], ["Ba", 0.2944, 0.5366, 0.7313], ["O", 0.0129, 0.455, 0.7153], ["O", 0.3518, 0.1679, 0.6064], ["O", 0.8091, 0.6388, 0.604], ["O", 0.7527, 0.5712, 0.7222], ["Ba", 0.3969, 0.9698, 0.6317], ["Ba", 0.0628, 0.5374, 0.9132], ["O", 0.7386, 0.7156, 0.8146], ["O", 0.4686, 0.8934, 0.6785], ["O", 0.1181, 0.2884, 0.9667], ["O", 0.0733, 0.951, 0.6887], ["O", 0.5544, 0.6802, 0.7581], ["O", 0.6502, 0.7208, 0.7123], ["O", 0.9717, 0.4863, 0.6034], ["O", 0.264, 0.488, 0.7933], ["B", 0.0095, 0.759, 0.952], ["O", 0.0922, 0.3179, 0.8991], ["Ba", 0.8658, 0.9948, 0.6961], ["Ba", 0.1592, 0.1538, 0.6425], ["Ba", 0.057, 0.7205, 0.7142], ["O", 0.074, 0.242, 0.795], ["O", 0.7374, 0.1247, 0.8265], ["Ba", 0.8423, 0.2506, 0.7759], ["B", 0.979, 0.3137, 0.7109], ["B", 0.6034, 0.0326, 0.815], ["O", 0.9656, 0.9924, 0.6036], ["O", 0.1406, 0.8256, 0.9657], ["O", 0.3411, 0.6347, 0.6809]]}, "definitions": "The barrier for holes is the channel's valence edge less the insulator's, and that for electrons is the insulator's conduction edge less the channel's. By our own rule, the glass's valence edge passes over one filled level for every 20 anions, which in oxides usually puts it 0.2 to 0.7 eV under the highest, and with nitrogen can put it further. Its conduction edge passes over up to as many empty levels that are spread over fewer than ten atoms.", "run_times": ["r²SCAN and HSE06 on the channel's crystal (8 atoms): 8 s on 16 vCPUs (Intel Xeon).", "melt, quench and vibrations of the glass with PET-MAD, 6 runs (101 atoms): 914 to 1,956 s each on 4 vCPUs (AMD EPYC, Intel Xeon).", "r²SCAN relaxation of the glass in the DFT code, 6 runs (101 atoms): 551 to 1,514 s each on 16 vCPUs (Intel Xeon).", "levels of the glass in the DFT code, once with HSE06 and twice with dielectric-dependent PBE0, 6 runs (101 atoms): 337 to 526 s each on 16 vCPUs (Intel Xeon).", "melt and quench of the insulator on the channel with PET-MAD, 10 runs (266 atoms): 547 to 7,737 s each on 16 vCPUs (AMD EPYC, Intel Xeon).", "r²SCAN relaxation of the stack in the DFT code, 10 runs (362 atoms): 236 to 728 s each on 16 vCPUs (Intel Xeon)."]}